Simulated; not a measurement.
{"formula": "Ti4TaGe3", "space_group": "I4/mcm", "property": "optical response and colour of a metal", "method": {"name": "r²SCAN", "program": "dft", "known_error": "In our tests on 21 metals, its reflectance near 633 nm missed the measured one by 4 percentage points in the median, but by 19 to 28 in copper, TiN and AuAl₂, and in an earlier test by 38 in VN."}, "notes": ["The spectrum is that of independent particles, without local fields or spin–orbit coupling. The free electrons' damping isn't calculated, but taken as 0.1 eV. The transitions between bands are smeared by 0.1 eV, and their lifetimes, which would smooth peaks and dips, are left out.", "A reflectance is a flat surface's at normal incidence, and the colour is that of its mirror reflection in daylight. They and ε are means over polarisations. The film is free-standing and has that mean ε, and the sunlight is AM1.5G. The sphere is far smaller than the wavelength, and a value for a range is a mean over photon energy. The dip is the lowest clear local minimum from 390 to 750 nm, and its place is only rough.", "The lowest plasmon is taken as the first energy at which ε₁ rises through zero with an ε₂ under 2, or under 5 if that zero is sharp. The strongest peak of energy loss can lie far higher. Over 8 eV ε₁ often grazes zero, so the plasmon can be many eV wide, and another zero could have counted. Its energy hasn't been tested against measurement."], "values": {"unscreened_plasma_energy_of_free_electrons_eV": 2.59, "least_unscreened_plasma_energy_over_polarisations_eV": 1.83, "polarisation_of_plasmon_and_onset": "along c", "lowest_plasmon_eV": 19.05, "interband_onset_eV": null, "reflectance_percent": {"450 nm": 48, "550 nm": 46, "633 nm": 47, "650 nm": 48}, "permittivity_at_633_nm": {"ε1": 5.7, "ε2": 18}, "dip_in_reflectance": {"wavelength_nm": 550, "reflectance_percent": 45}, "interband_ε2": {"0.5 eV": 65, "0.75 eV": 40, "1 eV": 28, "1.25 eV": 26, "1.5 eV": 20, "2 eV": 17, "3 eV": 16, "5 eV": 9.1}, "colour_CIELAB": {"L*": 74, "a*": 0, "b*": -1, "C*": 1}, "sunlight_absorbed_by_an_opaque_piece_percent": 47, "daylight_through_a_10_nm_film_percent": 25, "width_of_hyperbolic_range_eV": 0.0, "absorption_of_a_small_sphere_in_water_um2_per_um3": {"400 to 700 nm": 12, "700 to 1350 nm": 5.8}, "mean_interband_ε2_from_800_to_2500_nm": 33}, "structure": {"cell": {"a": 9.994, "c": 5.168}, "sites": [["Ti", "16k", 0.0766, 0.2215, 0], ["Ta", "4b", 0, 0.5, 0.25], ["Ge", "4a", 0, 0, 0.25], ["Ge", "8h", 0.1653, 0.6653, 0]], "relaxed_in": "r²SCAN", "starting_structure": "a calculated one from the Alexandria database"}, "ground_state": {"method": "r²SCAN", "program": "dft", "energy_above_hull_meV_per_atom": 23, "magnetic_order": "none"}, "notes_on_the_results": {"notes": ["The free electrons' plasma energy is 2.59 eV (1.8 across c and 3.7 along c). The plasmon is given for light polarised along c, where the crystal conducts best. That polarisation's ε₁ first rises through zero at 1.42 eV, but with an ε₂ of 20 that is too damped to count as a plasmon. The lowest zero that is sharp, or has little loss, is the plasmon at 19.05 eV.", "Up to 8 eV, the mean ε₂ of the transitions between bands has a local peak of 12 at 5.6 eV. For light polarised along c, the ε₂ of the transitions between bands is already over 1 at 0.3 eV, the lowest energy that is looked at, so no onset is given. A clear window, in which it stays under 1 just above the plasmon, is looked for only where the plasmon lies under 5 eV.", "At 633 nm, depending on the polarisation, it reflects 46% across c and 50% along c, a contrast of 4 points.", "The absorption of a small sphere of it in water has no strong, clear peak between 0.5 and 5 eV, but rises to 43 μm² per μm³ by 5 eV. The sphere's plasmon needs ε₁ near −3.5 and a small ε₂.", "From 0.96 eV to 1.42 eV, ε₁ is negative for one polarisation and positive for another, and that is the widest of several such stretches. But to count as hyperbolic it has to be larger in size than ε₂ in both, and no such range is 0.05 eV wide. Within that stretch it comes nearest at 1.32 eV, where ε is 3.7 + 23i across c and −3.7 + 24i along c."]}, "run_times": {"this_property": ["r²SCAN single point with independent-particle optics (16 atoms, 320 k-points, 80-point k-mesh for the optics, 232 bands, k·p interpolation between the k-points): 2.5 min on 4 vCPUs (AMD EPYC)."]}}